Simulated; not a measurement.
{"formula": "BiSb3Te6", "space_group": "R-3m", "property": "infrared spectrum", "method": {"name": "r²SCAN+rVV10, from the harmonic vibrations at Γ and the Born charges, with the response to a field in r²SCAN", "program": "dft", "known_error": "In our tests of r²SCAN on 200 measured infrared and Raman lines of 41 crystals, half of the frequencies were within 1.6% and nine in ten within 7%, soft ones worst, but no intensity was compared with a measurement."}, "notes": ["By symmetry, the optical modes are 6A1g + 8Eg, seen in Raman spectra alone; 8A2u + 11Eu, seen in infrared spectra alone; and 3A1u + 2A2g, seen in neither.", "The lines are at their harmonic, transverse frequencies. Stability away from Γ wasn't calculated. Intensities are areas, averaged over directions and for a mole of the formula as it's written. A relative one has the largest as 100, and is null where symmetry forbids the line. Brackets give the direction of the field that is absorbed. Only the main shares of the kinetic energy are given. A line with no motion named may still stretch bonds.", "The remaining notes are on the crystal's structure and ground state.", "The ground state's band edges weren't searched for again with spin–orbit coupling, so its gap with that may be too wide. The ground state's two gaps alone don't show whether spin–orbit coupling has inverted the bands.", "Without spin–orbit coupling, the gap in r²SCAN+rVV10 of a compound of Pb, Bi or Po can be far wider than the real one, as it is in PbTe and Bi₂Te₃.", "With spin–orbit coupling a gap in r²SCAN+rVV10 is usually too narrow, unless the bands are inverted, so it needn't be nearer the real one than the gap without."], "caution": "Some of these results are doubtful; see the notes after them.", "structure": {"cell": {"a": 8.628, "c": 31.106}, "sites": [["Bi", "6c", 0, 0, 0.3984], ["Sb", "18h", 0.1659, 0.8341, 0.9363], ["Te", "3a", 0, 0, 0], ["Te", "6c", 0, 0, 0.2162], ["Te", "9e", 0.5, 0, 0], ["Te", "18h", 0.1621, 0.8379, 0.1192]], "relaxed_in": "r²SCAN+rVV10", "starting_structure": "an ordered model of a disordered alloy, made by putting other elements into a structure from the Materials Project or the Crystallography Open Database and relaxing it with the learned potential PET-OMat"}, "values": {"infrared_active_lines": 19, "strongest_line_cm-1": 59, "its_intensity_km_per_mol": 3339, "total_intensity_km_per_mol": 7919, "highest_polar_longitudinal_frequency_cm-1": 160, "lines": [{"frequency_cm-1": 34, "symmetry": "Eu (⊥ c)", "relative_intensity": 3, "raman_active": false, "kinetic_energy": "Sb 84%, Te 16%"}, {"frequency_cm-1": 35, "symmetry": "A2u (∥ c)", "relative_intensity": 0, "raman_active": false, "kinetic_energy": "Bi 61%, Sb 20%, Te 19%"}, {"frequency_cm-1": 44, "symmetry": "Eu (⊥ c)", "relative_intensity": 2, "raman_active": false, "kinetic_energy": "Bi 45%, Te 28%, Sb 27%"}, {"frequency_cm-1": 44, "symmetry": "Eg", "relative_intensity": null, "raman_active": true, "kinetic_energy": "Te 35%, Sb 32%, Bi 32%"}, {"frequency_cm-1": 50, "symmetry": "A1u", "relative_intensity": null, "raman_active": false, "kinetic_energy": "Sb 58%, Te 42%"}, {"frequency_cm-1": 55, "symmetry": "A1g", "relative_intensity": null, "raman_active": true, "kinetic_energy": "Bi 67%, Te 25%"}, {"frequency_cm-1": 57, "symmetry": "Eg", "relative_intensity": null, "raman_active": true, "kinetic_energy": "Te 45%, Sb 36%, Bi 19%"}, {"frequency_cm-1": 59, "symmetry": "Eg", "relative_intensity": null, "raman_active": true, "kinetic_energy": "Sb 54%, Te 44%"}, {"frequency_cm-1": 59, "symmetry": "Eu (⊥ c)", "relative_intensity": 100, "raman_active": false, "kinetic_energy": "Te 49%, Sb 39%"}, {"frequency_cm-1": 60, "symmetry": "A2g", "relative_intensity": null, "raman_active": false, "kinetic_energy": "Te 56%, Sb 44%"}, {"frequency_cm-1": 66, "symmetry": "Eu (⊥ c)", "relative_intensity": 99, "raman_active": false, "kinetic_energy": "Te 57%, Sb 43%", "motion": "stretches Sb–Te"}, {"frequency_cm-1": 67, "symmetry": "A1g", "relative_intensity": null, "raman_active": true, "kinetic_energy": "Te 62%, Sb 33%"}, {"frequency_cm-1": 68, "symmetry": "A2u (∥ c)", "relative_intensity": 0, "raman_active": false, "kinetic_energy": "Te 72%, Sb 28%"}, {"frequency_cm-1": 76, "symmetry": "Eu (⊥ c)", "relative_intensity": 3, "raman_active": false, "kinetic_energy": "Te 89%", "motion": "stretches Sb–Te"}, {"frequency_cm-1": 77, "symmetry": "A1u", "relative_intensity": null, "raman_active": false, "kinetic_energy": "Te 60%, Sb 40%", "motion": "stretches Sb–Te"}, {"frequency_cm-1": 79, "symmetry": "Eg", "relative_intensity": null, "raman_active": true, "kinetic_energy": "Te 65%, Sb 24%"}, {"frequency_cm-1": 79, "symmetry": "A1g", "relative_intensity": null, "raman_active": true, "kinetic_energy": "Te 74%, Sb 21%"}, {"frequency_cm-1": 87, "symmetry": "Eu (⊥ c)", "relative_intensity": 10, "raman_active": false, "kinetic_energy": "Te 76%", "motion": "stretches Bi–Te"}, {"frequency_cm-1": 89, "symmetry": "A2u (∥ c)", "relative_intensity": 0, "raman_active": false, "kinetic_energy": "Te 80%", "motion": "stretches Bi–Te and Sb–Te"}, {"frequency_cm-1": 96, "symmetry": "Eg", "relative_intensity": null, "raman_active": true, "kinetic_energy": "Te 55%, Sb 33%"}, {"frequency_cm-1": 96, "symmetry": "A2g", "relative_intensity": null, "raman_active": false, "kinetic_energy": "Sb 56%, Te 44%", "motion": "stretches Sb–Te"}, {"frequency_cm-1": 101, "symmetry": "A2u (∥ c)", "relative_intensity": 0, "raman_active": false, "kinetic_energy": "Te 98%", "motion": "stretches Sb–Te"}, {"frequency_cm-1": 101, "symmetry": "Eu (⊥ c)", "relative_intensity": 0, "raman_active": false, "kinetic_energy": "Te 98%", "motion": "stretches Sb–Te"}, {"frequency_cm-1": 102, "symmetry": "A1u", "relative_intensity": null, "raman_active": false, "kinetic_energy": "Te 98%"}, {"frequency_cm-1": 102, "symmetry": "Eu (⊥ c)", "relative_intensity": 0, "raman_active": false, "kinetic_energy": "Te 99%"}, {"frequency_cm-1": 106, "symmetry": "Eu (⊥ c)", "relative_intensity": 0, "raman_active": false, "kinetic_energy": "Te 99%", "motion": "stretches Bi–Te"}, {"frequency_cm-1": 106, "symmetry": "Eg", "relative_intensity": null, "raman_active": true, "kinetic_energy": "Te 66%, Sb 30%", "motion": "stretches Sb–Te"}, {"frequency_cm-1": 108, "symmetry": "Eu (⊥ c)", "relative_intensity": 0, "raman_active": false, "kinetic_energy": "Te 92%"}, {"frequency_cm-1": 110, "symmetry": "A2u (∥ c)", "relative_intensity": 5, "raman_active": false, "kinetic_energy": "Te 96%", "motion": "stretches Sb–Te"}, {"frequency_cm-1": 110, "symmetry": "A1g", "relative_intensity": null, "raman_active": true, "kinetic_energy": "Te 77%", "motion": "stretches Bi–Te"}, {"frequency_cm-1": 113, "symmetry": "Eg", "relative_intensity": null, "raman_active": true, "kinetic_energy": "Te 62%, Sb 30%", "motion": "stretches Sb–Te"}, {"frequency_cm-1": 118, "symmetry": "A2u (∥ c)", "relative_intensity": 2, "raman_active": false, "kinetic_energy": "Te 95%", "motion": "stretches Bi–Te"}, {"frequency_cm-1": 130, "symmetry": "Eu (⊥ c)", "relative_intensity": 1, "raman_active": false, "kinetic_energy": "Sb 48%, Te 40%", "motion": "stretches Sb–Te"}, {"frequency_cm-1": 132, "symmetry": "A2u (∥ c)", "relative_intensity": 0, "raman_active": false, "kinetic_energy": "Sb 52%, Te 40%", "motion": "stretches Sb–Te"}, {"frequency_cm-1": 149, "symmetry": "Eg", "relative_intensity": null, "raman_active": true, "kinetic_energy": "Sb 61%, Te 28%", "motion": "stretches Sb–Te"}, {"frequency_cm-1": 151, "symmetry": "A2u (∥ c)", "relative_intensity": 11, "raman_active": false, "kinetic_energy": "Sb 50%, Te 43%", "motion": "stretches Sb–Te"}, {"frequency_cm-1": 152, "symmetry": "A1g", "relative_intensity": null, "raman_active": true, "kinetic_energy": "Sb 68%, Te 24%", "motion": "stretches Sb–Te"}, {"frequency_cm-1": 167, "symmetry": "A1g", "relative_intensity": null, "raman_active": true, "kinetic_energy": "Sb 57%, Te 38%", "motion": "stretches Sb–Te"}]}, "ground_state": {"method": "r²SCAN+rVV10", "program": "dft", "energy_above_hull_meV_per_atom": 0, "magnetic_order": "none"}, "notes_on_the_results": {"notes": ["The second strongest line, at 66 cm⁻¹, is 99% as strong as the strongest, so a small error could make them change places.", "The Born charges, as means over directions and each element's atoms, are 6.43 for Bi, 6.88 for Sb and −4.51 for Te.", "Spin–orbit coupling more than halves the gap in r²SCAN+rVV10, so these values, which leave it out, may be far off."]}, "run_times": {"this_property": ["r²SCAN+rVV10 finite-difference Γ-point phonons with their ground state (20 atoms, 108 k-points): 9.0 min on 16 vCPUs (AMD EPYC).", "r²SCAN DFPT permittivity and Born charges with their ground state (20 atoms, 108 k-points, 108-point k-mesh for the density and further k-points of its own for the field's response): 7.5 min on 16 vCPUs (AMD EPYC).", "Together these used 4.4 vCPU-hours."]}}